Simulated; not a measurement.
{"formula": "Ba4TiSb4", "space_group": "P4_2/nmc", "property": "point defect", "of": {"defect": "Ba vacancy"}, "method": {"name": "HSE06 supercell at one k-point, with the atoms held where r²SCAN+rVV10 left them after a search in PBEsol, and corrected for its size", "program": "VASP 6.6.1, with our DFT code for the band gap and the permittivities, and pydefect 0.10.1 for the correction", "known_error": "This sort of defect wasn't checked systematically, but donors' levels deeper than 0.1 eV were 0.3 eV from measured ones on average, and anion vacancies' 0.5 eV; it binds localised holes less deeply than our study in r²SCAN, by up to 2 eV in the widest gaps."}, "notes": ["Charges from +2 to −2 were calculated, in a supercell of 54 atoms whose images lie 10.0 Å apart. There, at one mean-value k-point, away from Γ, VASP relaxed 26 defect structures with PBEsol, and then, with r²SCAN+rVV10, the best at each charge that the defect held. A relaxation stops, often at its first step in the second functional, once it is predicted to gain under 4 meV more in the first or 8 meV in the second, and that gain is counted. One that runs out of steps may have up to 50 meV left. The size correction (after Kumagai and Oba) uses a static permittivity of 16.5 to 17.0 by axis.", "The remaining notes are on the crystal's structure and ground state.", "Without spin–orbit coupling, a narrow gap in r²SCAN+rVV10 of a compound of Sb, Te, Hg or Tl can be too wide as well as too narrow.", "With spin–orbit coupling a gap in r²SCAN+rVV10 is usually too narrow, so it needn't be nearer the real one than the gap without."], "caution": "Some of these results are doubtful; see the notes after them.", "structure": {"origin_choice": 2, "cell": {"a": 9.975, "c": 7.267}, "sites": [["Ba", "8g", 0.25, 0.0228, 0.5653], ["Ti", "2a", 0.75, 0.25, 0.75], ["Sb", "8g", 0.25, 0.5249, 0.0484]], "relaxed_in": "r²SCAN+rVV10", "starting_structure": "a calculated one from the Alexandria database"}, "values": {"host_band_gap_eV": 1.09, "stable_charges": [2, -1, -2], "further_charges_may_be_stable": true, "transition_levels": [{"charges": "+2/-1", "above_valence_band_eV": 0.15, "below_conduction_band_eV": 0.94}, {"charges": "-1/-2", "above_valence_band_eV": 0.36, "below_conduction_band_eV": 0.72}]}, "ground_state": {"method": "r²SCAN+rVV10", "program": "our DFT code", "energy_above_hull_meV_per_atom": 17, "magnetic_order": "none"}, "notes_on_the_results": {"notes": ["VASP then ran HSE06 on six of the defect's structures and on the perfect cell, with the atoms held. Those are the states that were stable in r²SCAN or might become so, and the hybrid hasn't tested any other charge. The valence-band top is the perfect cell's highest level, moved by r²SCAN's step from its k-point to the true top, and the gap of 1.1 eV is HSE06's by our DFT code. These values leave out spin–orbit coupling, which narrows the ground state's gap by 0.15 eV.", "As the Fermi level rises through the gap, the defect's charge goes from +2 to −1, then −2. (+2/−1) lies 0.15 eV above the valence-band top and 0.94 eV below the conduction-band bottom. It takes more than one electron at once (negative U), and there the charge +1 lies 0.19 eV higher and 0 lies 0.08 eV higher. (−1/−2) lies 0.36 eV above the valence-band top and 0.72 eV below the conduction-band bottom.", "Counting from the valence-band top, the study from r²SCAN+rVV10's energies, in the same gap, has (+2/0) at 0.09 eV; (0/−1) unsettled at 0.11 eV; (−1/−2) at 0.37 eV. That study's energy at a charge of −1 isn't plain r²SCAN's, whose self-interaction tends to spread a carrier. The trapped hole's energy is taken from its orbital, as calculated in the same structure without that carrier.", "At a charge of −2, its 6 nearest Sb (at first 3.54 to 3.79 Å away) move about 0.1 Å outwards, and its nearest Ti (at first 3.56 Å away) moves about 0.2 Å inwards. At a charge of −1, with one unpaired electron and 71% of the atoms' spin on one Ti and two Sb, its 6 nearest Sb (at first 3.54 to 3.79 Å away) move about 0.1 Å outwards, and its nearest Ti (at first 3.56 Å away) moves about 0.2 Å inwards. At a charge of +2, one Sb atom nearby moves 3.1 Å, into the empty site, and then has 1 Ti at 2.92 Å and 2 Sb at 2.97 to 3.08 Å.", "With self-interaction taken out, the study in r²SCAN traps a hole 0.37 eV from the valence-band top, at a charge of −1. Methods can differ by half an eV or more on such a carrier, even on one structure.", "At a charge of 0 or above, the vacancy's holes can bond the anions around it in many ways. So further starting structures brought those anions together, or moved one towards the empty site. The most promising new structures, if any, were also relaxed in r²SCAN+rVV10, and count where it finds them clearly lower. A still lower one isn't ruled out. That near the valence-band top, and at so high a charge, (+2/−1) may not lie in the gap at all, given the error of the correction for the cell's size.", "At a charge of +2 it has in effect become Sb on Ba's site beside a vacancy of Sb. No barrier to that change was calculated, so a plain vacancy may persist, with other levels. Only the nearest neighbours are listed, so longer bonds may be left out.", "The remaining notes are on the crystal's structure and ground state.", "Another structure of this formula, one built by analogy with a form of Ba₄TiAs₄, in space group P-43n, lies 17 meV per atom below the crystal."]}, "run_times": {"this_property": ["Our DFT code, r²SCAN single point, 2 runs (18 atoms): 16 s (16 k-points) and 27 s (54 k-points) on 4 vCPUs (AMD EPYC).", "Our DFT code, r²SCAN single point with band energies, 3 runs (18 atoms, 54 k-points): from 12 s (bands at 9 k-points) to 19 s (bands at 38 k-points) on 16 vCPUs (AMD EPYC), summing to 43 s.", "Our DFT code, HSE06 single point with band energies (18 atoms, 36 k-points, bands at 5 k-points): 5.9 min on 32 vCPUs (Intel Xeon).", "Our DFT code, r²SCAN single point with band energies (18 atoms, 36 k-points, bands at 4 k-points): 32 s on 4 vCPUs (Intel Xeon).", "Our DFT code, r²SCAN DFPT Γ-point phonons, permittivity and Born charges with their ground state (18 atoms, 54 k-points, further k-points of its own for the field's response): 1.8 min on 16 vCPUs (AMD EPYC).", "pydefect, finite-size charge corrections, 35 runs: 1 to 3 s each on 4 vCPUs, summing to 80 s.", "Its runs, timed or not, include those on the perfect crystal, and the semilocal search for the defect's structures."]}}